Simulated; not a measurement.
{"formula": "HfNiSi", "space_group": "Pnma", "property": "Seebeck coefficient against doping and temperature", "of": {"carriers": "holes"}, "method": {"name": "Boltzmann equation at a constant relaxation time, on r²SCAN's bands with spin–orbit coupling", "program": "The DFT code and BoltzTraP2 26.3.1", "known_error": "In our tests on six undoped semimetals at 300 K, it had the wrong sign in four, and missed the measured coefficients by 9 to 177 μV/K. In later tests with the DFT code on ScAs and WSi₂, whose bands overlap by over 1 eV, it had the right signs, and missed their small coefficients by up to 7 μV/K. Our only test on a doped crystal whose bands overlap by over 0.1 eV in r²SCAN was Cu₃SbSe₄, which is really a semiconductor, and there it missed measured coefficients by up to 340 μV/K."}, "notes": ["BoltzTraP2 interpolated the bands from 793 k-points that symmetry leaves distinct, and misses further points near the edges by about 3 meV.", "Each mass is that of one parabolic band with as many holes and the same conductivity or Seebeck coefficient. Those are of the holes alone, and count the undoped crystal's own among them.", "The values without an axis are for grains of all orientations side by side.", "While one sign of carrier conducts, the coefficient depends on how the relaxation time changes with energy, and not on its length. The second set of values has scattering in proportion to the density of states, which in doped crystals missed measurements by more, nearly always falling short, and sometimes had the wrong sign. Among undoped semimetals it had the measured sign in CoSi, NbP, NbAs, TaAs and ScAs, but on r²SCAN's bands not in Fe₂VAl.", "Doping only moves the Fermi level in the static crystal's bands, which is crude at 10²¹ per cm³. Phonon drag and polarons are left out, and whether the crystal can be so doped or so heated isn't calculated."], "caution": "Some of these results are doubtful; see the notes after them.", "values": {"net_doping_per_cm3": [1e+18, 1e+19, 1e+20, 1e+21], "seebeck_coefficient_microvolt_per_K": {"300 K": [-44, -43, -31, 36], "600 K": [-48, -47, -37, 36], "900 K": [-52, -52, -47, 3]}, "seebeck_coefficient_with_scattering_by_density_of_states_microvolt_per_K": {"300 K": [24, 23, 15, -18], "600 K": [10, 10, 7, -23], "900 K": [-3, -3, -4, -21]}, "seebeck_coefficient_by_axis_microvolt_per_K": {"a": {"300 K": [10, 11, 17, 19], "600 K": [6, 7, 12, 29], "900 K": [-15, -14, -11, 15]}, "b": {"300 K": [-44, -43, -30, 41], "600 K": [-33, -32, -23, 50], "900 K": [-25, -25, -19, 28]}, "c": {"300 K": [-92, -91, -85, 53], "600 K": [-115, -114, -106, 18], "900 K": [-116, -115, -112, -50]}}, "conductivity_over_relaxation_time_1e18_per_ohm_m_s": {"300 K": [23, 23, 22, 33], "600 K": [30, 30, 29, 32], "900 K": [38, 38, 38, 37]}, "conductivity_over_relaxation_time_by_axis_1e18_per_ohm_m_s": {"a": {"300 K": [20, 20, 20, 34], "600 K": [24, 24, 25, 31], "900 K": [29, 29, 29, 31]}, "b": {"300 K": [29, 29, 27, 46], "600 K": [37, 37, 37, 44], "900 K": [48, 48, 48, 50]}, "c": {"300 K": [22, 21, 18, 20], "600 K": [28, 28, 26, 22], "900 K": [38, 38, 37, 30]}}, "undoped_seebeck_coefficient_microvolt_per_K": {"300 K": -44, "600 K": -48, "900 K": -52}, "undoped_seebeck_coefficient_with_scattering_by_density_of_states_microvolt_per_K": {"300 K": 24, "600 K": 10, "900 K": -3}, "undoped_seebeck_coefficient_by_axis_microvolt_per_K": {"a": {"300 K": 10, "600 K": 6, "900 K": -15}, "b": {"300 K": -44, "600 K": -33, "900 K": -25}, "c": {"300 K": -92, "600 K": -115, "900 K": -116}}, "undoped_conductivity_over_relaxation_time_1e18_per_ohm_m_s": {"300 K": 23, "600 K": 30, "900 K": 38}, "undoped_conductivity_over_relaxation_time_by_axis_1e18_per_ohm_m_s": {"a": {"300 K": 20, "600 K": 24, "900 K": 29}, "b": {"300 K": 29, "600 K": 37, "900 K": 48}, "c": {"300 K": 22, "600 K": 28, "900 K": 38}}, "undoped_carriers_of_each_sign_per_cm3": {"300 K": 1.9e+20, "600 K": 3.7e+20, "900 K": 6.8e+20}, "fermi_level_below_the_valence_band_top_eV": {"300 K": [0.2, 0.2, 0.21, 0.35], "600 K": [0.22, 0.22, 0.23, 0.33], "900 K": [0.24, 0.24, 0.25, 0.31]}, "conductivity_mass_in_electron_masses": {"300 K": [0.48, 0.48, 0.51, 0.85], "600 K": [0.68, 0.68, 0.71, 1.0], "900 K": [1.0, 1.0, 1.0, 1.3]}, "seebeck_mass_in_electron_masses": {"300 K": [0.67, 0.68, 0.73, 1.3], "600 K": [0.96, 0.96, 1.0, 1.3], "900 K": [1.2, 1.2, 1.2, 1.3]}, "highest_power_factor_over_relaxation_time_1e10_W_per_m_K2_s": {"300 K": 4.5, "600 K": 4.2, "900 K": 0.041}, "doping_at_that_power_factor_per_cm3": {"300 K": 8e+20, "600 K": 1e+21, "900 K": 1e+21}, "seebeck_coefficient_at_that_power_factor_microvolt_per_K": {"300 K": 39, "600 K": 36, "900 K": 3}, "overlap_of_these_bands_eV": 0.3}, "structure": {"cell": {"a": 6.393, "b": 3.771, "c": 7.18}, "sites": [["Hf", "4c", 0.0166, 0.25, 0.1856], ["Ni", "4c", 0.1399, 0.25, 0.5616], ["Si", "4c", 0.2725, 0.25, 0.8859]], "relaxed_in": "r²SCAN", "starting_structure": "a calculated one from the Materials Project"}, "ground_state": {"method": "r²SCAN", "program": "dft", "energy_above_hull_meV_per_atom": 0, "magnetic_order": "none"}, "notes_on_the_results": {"notes": ["The undoped crystal's own electrons and holes change the coefficient by 10 μV/K or more up to 10²⁰ per cm³ at 300 K, up to 10²¹ at 600 K and up to 10²¹ at 900 K, and the second set's often at heavier doping and lower temperature too. Those values, of which some even have their sign reversed, hang on the overlap, and on giving electrons and holes the same relaxation time. HSE06 gives these bands no gap.", "The bands have an overlap of 0.30 eV, against an overlap of 0.33 eV without spin–orbit coupling. A narrow gap or an overlap can change much with the method, and these results with it.", "Within 0.3 eV of their top, the valence bands have maxima at a point near k = (0.47, 0, 0.02) (2 valleys) and at a point near k = (0.3, 0.01, 0.48) (2 valleys, 0.27 eV lower). Here k is in the reciprocal axes of the conventional cell. Valleys with a barrier of under 15 meV between them count as one.", "If the real crystal has a gap, even HSE06 may leave it too narrow or closed, since the structure was relaxed without one, which can move the bonds that set it.", "The undoped values hang on the overlap, and the coefficient above all on the assumption that electrons and holes have the same relaxation time. At 300 and 600 K the two sets disagree even in its sign, so the bands alone don't settle it.", "The highest power factor is sought among the dopings of 10¹⁷ to 10²¹ per cm³ that give the coefficient the carriers' own sign, and leave the Fermi level within 0.5 eV of the overlap. At 600 and 900 K it is still rising at one of those limits. At 300, 600 and 900 K its coefficient is under 100 μV/K in size, so the carriers' own conduction of heat would leave a poor thermoelectric.", "The remaining notes are on the crystal's structure and ground state.", "Learned potentials relaxed some other structures of this formula and put them higher, and DFT didn't calculate them, so one may still be lower."]}, "run_times": {"this_property": ["r²SCAN+SOC single point with band energies, 7 runs (12 atoms, 320 k-points): from 43 s (bands at 52 k-points) to 61 s (bands at 137 k-points) on 16 vCPUs (AMD EPYC), summing to 6.2 min.", "BoltzTraP2, band interpolation and Boltzmann transport (12 atoms, 13 bands, 793 irreducible k-points): 22 s on 4 vCPUs (AMD EPYC).", "BoltzTraP2, band interpolation and search for valleys (12 atoms, 13 bands, 793 irreducible k-points): 19 s on 4 vCPUs (AMD EPYC).", "Together these used 1.7 vCPU-hours."]}}